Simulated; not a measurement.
{"formula": "ScPt2Ge", "space_group": "Cmcm", "property": "orbital make-up of the electronic states", "method": {"name": "r²SCAN, with Löwdin's projections of the states", "program": "our DFT code", "known_error": "In our tests on 61 crystals, our DFT code and VASP agreed within 0.05 eV on a centre and 1 point on a share nine times in ten, but another choice of orbitals often changes a share by 10 to 60% of itself, and typically moves a centre by 0.1 eV, or by 0.3 for an early metal's d and 0.7 for a metal's p."}, "notes": ["Our DFT code projects the states on free atoms' orbitals, made orthogonal by Löwdin's method, and our own script averages over energy, so counts and shares are approximate.", "A shell's centre is the mean energy of the middle 80% of its filled states, over all its element's atoms, and its marks are the means around their 10% and 90% points. Its count includes its share of the bonds, so a formally empty shell has one too.", "Energies are from the Fermi level, and states are counted down to −12 eV, or −17 for Sc 3d, Ge 4s and Ge 4p. A shell may have gaps between its marks, so its centre is a mean and needn't be a level. Weight in a distant band can pull a mark far out, and the centre too.", "Densities of states are of both spins, and are converged to about 5%, except beside narrow peaks and in dips. Those at the Fermi level are averaged over about 0.1 eV, so beside a steep edge they take in its tail.", "The rest of the states lies in shells that aren't named, such as most elements' outer s, or in no orbital, as between the atoms. Most metals' empty p shells aren't projected on, so their neighbours' counts and shares take in part of that weight.", "The d shell of Sc is wide enough to take in part of the neighbours' states, so its weight in the filled states and at the Fermi level can be too high.", "These states are calculated without spin–orbit coupling, which would split Pt 5d."], "structure": {"cell": {"a": 3.649, "b": 10.269, "c": 7.103}, "sites": [["Sc", "4c", 0, 0.0389, 0.25], ["Pt", "8f", 0, 0.369, 0.0496], ["Ge", "4c", 0, 0.7596, 0.25]], "relaxed_in": "r²SCAN", "starting_structure": "a calculated one from the Open Quantum Materials Database"}, "values": {"filled_shells": {"Sc 3d": {"electrons_per_atom": 1.8, "centre_eV": -2.75, "lower_mark_eV": -6.2, "upper_mark_eV": -0.5}, "Pt 5d": {"electrons_per_atom": 9.0, "centre_eV": -3.84, "lower_mark_eV": -5.8, "upper_mark_eV": -1.9}, "Ge 4s": {"electrons_per_atom": 1.5, "centre_eV": -9.73, "lower_mark_eV": -11.5, "upper_mark_eV": -2.5}, "Ge 4p": {"electrons_per_atom": 3.0, "centre_eV": -4.59, "lower_mark_eV": -7.1, "upper_mark_eV": -0.9}}, "states_at_the_fermi_level_per_eV_per_atom": 0.28, "mean_states_per_eV_per_atom_in_ranges_from_the_fermi_level": {"−1.5 to 0 eV": 0.41, "−0.3 to 0 eV": 0.26, "0 to 0.3 eV": 0.28, "0 to 1.5 eV": 0.45}, "shares_at_the_fermi_level_percent": {"Pt 5d": 32, "Sc 3d": 28, "Ge 4p": 26, "Ge 4s": 2, "the rest": 12}, "states_at_the_fermi_level_per_eV_per_atom_of_its_element": {"Sc 3d": 0.31, "Pt 5d": 0.18, "Ge 4s": 0.025, "Ge 4p": 0.29}}, "ground_state": {"method": "r²SCAN", "program": "our DFT code", "energy_above_hull_meV_per_atom": 0, "magnetic_order": "none"}, "notes_on_the_results": {"notes": ["Within 1.5 eV of the Fermi level the density of states, per eV and atom and averaged over about 0.1 eV, is highest (0.80) at the lower end of that range. Within 1.5 eV of the Fermi level it is lowest (0.24) at −0.25 eV."]}, "run_times": {"this_property": ["Our DFT code, r²SCAN single point with density of states (8 atoms, 500 k-points, 3,610-point k-mesh for the density of states): 37 s on 16 vCPUs (AMD EPYC)."]}}